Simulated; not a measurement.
{"formula": "La2ScSn2", "space_group": "Immm", "property": "altermagnetism and spin splitting", "method": {"name": "r²SCAN", "program": "dft", "known_error": "Its classing of a given order agreed with a second analysis for all 137 antiferromagnets in our tests, so it is as sure as the calculated order and structure."}, "notes": ["The values leave out spin–orbit coupling.", "The remaining notes are on the crystal's structure and ground state.", "r²SCAN can give a metal moments that are too large, or that the real one lacks, and can choose the wrong order."], "caution": "The crystal's structure or ground state is in some doubt; see the notes after the results.", "values": {"is_altermagnet": false, "largest_spin_moment_within_a_sphere_μB": 0.35}, "structure": {"cell": {"a": 4.616, "b": 6.715, "c": 9.936}, "sites": [["La", "4i", 0, 0, 0.2969], ["Sc", "2b", 0, 0.5, 0.5], ["Sn", "4g", 0, 0.2727, 0]], "relaxed_in": "r²SCAN", "starting_structure": "a calculated one from the Alexandria database"}, "ground_state": {"method": "r²SCAN", "program": "dft", "energy_above_hull_meV_per_atom": 49, "magnetic_order": "antiferromagnetic"}, "notes_on_the_results": {"notes": ["In the calculated order, spins are parallel out to 4.62 Å, and opposed in half of the Sc–Sc pairs at 6.43 Å and in all at 6.72 Å. The real crystal's pattern can be another.", "It isn't an altermagnet, since a translation takes one spin's atoms to the other's, which makes the two spins' bands the same at every k-point. None of the orders that were searched is one.", "The remaining notes are on the crystal's structure and ground state.", "In its magnetic order, a distortion strains the crystal by up to 0.2%, which is averaged out in the structure that is given."]}}